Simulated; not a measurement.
{"material": "amorphous Ta₀.₆Hf₀.₄O₂.₃ on Ge₇Sn", "family": "amorphous insulators on silicon, germanium and other cubic channels", "design": {"channel": "Ge7Sn", "host": "Ta", "guest": "Hf", "share": 0.4, "nitrogen": 0}, "what": "one cell of amorphous Ta₀.₆Hf₀.₄O₂.₃", "formula": "Hf12Ta18O69", "method": "Quenched from the melt with the learned potential PET-MAD, which also gave the vibrations, and relaxed with its cell in r²SCAN (our DFT code). The gap with vibrations is from one snapshot, so its difference from the gap at rest is noisy. A gap is at Γ. It passes over one filled level for every 20 anions, and up to as many empty ones that are spread over fewer than ten atoms. The optical permittivity is from r²SCAN in VASP.", "check_against_measurements": {"summary": "This method failed its check, against internal photoemission from one group on 12 channels and photoemission from seven groups on silicon. Between channels, a change in the insulator's conduction edge over the channel's valence edge was 0.68 eV off (root mean square), where 0.5 was allowed and predicting no change gives 0.70. A change of insulator was 0.69 eV off for electrons, against 0.64, and 0.87 for holes, against 0.92. Without silica, both were about twice as far off as predicting no change. Against internal photoemission, the conduction edges of insulators other than silica lay 0.5 eV too low on silicon, on average, and 0.5 eV too high on germanium. Barriers for holes were 0.7 eV too high on average, and Al₂O₃'s and HfO₂'s on silicon 0.9 to 2.3 eV too high. Nine of the alloy channels weren't compared, SiGe among them. The channel's gap, which the barrier for electrons subtracts, is unchecked, as are the density, the permittivity and the bonds.", "properties": {}}, "caveats": ["By our own rule, a cell is partly crystallised if its cations' strongest Bragg peak is over half a perfect crystal's. Glassy ones have 0.15 to 0.4 of it, and some lie between.", "The hybrid's gaps of these glasses can miss those of real films by about 2 eV either way. Silica's is 9.9 eV against a measured 8.9 (Afanas'ev and Stesmans, 2000)."], "quench_ps": 14.1, "partly_crystallised": false, "density_g_cm3": 7.908, "optical_permittivity_zz": 4.193, "gap_ev": {"r2scan": 4.177, "hse06": 5.269, "dielectric_dependent_pbe0": 5.93, "dielectric_dependent_pbe0_with_vibrations": 5.632}, "cations": {"Hf": {"anions_around": 6.333, "median_bond_angstrom": 2.097}, "Ta": {"anions_around": 5.611, "median_bond_angstrom": 1.958}}, "largest_force_left_ev_angstrom": 0.017, "structure_from_learned_potential": {"lattice_angstrom": [[11.138, 0.0, 0.0], [0.0, 11.138, 0.0], [0.0, 0.0, 11.138]], "sites_fractional": [["O", 0.3268, 0.5039, 0.8553], ["Hf", 0.1266, 0.0373, 0.4541], ["Ta", 0.2021, 0.12, 0.7507], ["O", 0.0702, 0.8758, 0.0493], ["O", 0.9384, 0.0376, 0.4472], ["O", 0.7947, 0.8333, 0.8657], ["O", 0.487, 0.7267, 0.159], ["Hf", 0.6528, 0.4947, 0.8064], ["O", 0.9622, 0.423, 0.278], ["O", 0.1816, 0.9438, 0.721], ["Ta", 0.4603, 0.0079, 0.4571], ["O", 0.64, 0.3712, 0.3931], ["O", 0.7823, 0.5538, 0.1671], ["O", 0.5389, 0.9555, 0.593], ["O", 0.3209, 0.2207, 0.6931], ["Ta", 0.1417, 0.7876, 0.6653], ["O", 0.643, 0.0188, 0.8544], ["O", 0.5154, 0.5929, 0.9411], ["Ta", 0.8823, 0.687, 0.8607], ["O", 0.3418, 0.3216, 0.0065], ["O", 0.4828, 0.3623, 0.5584], ["Ta", 0.7707, 0.7044, 0.4428], ["O", 0.2772, 0.0811, 0.8935], ["O", 0.1179, 0.8529, 0.5074], ["Ta", 0.0476, 0.0193, 0.1336], ["O", 0.7822, 0.1479, 0.9728], ["O", 0.1738, 0.1877, 0.3815], ["O", 0.5001, 0.5543, 0.7151], ["Ta", 0.5538, 0.1561, 0.1784], ["O", 0.9465, 0.3989, 0.0261], ["Hf", 0.5917, 0.8623, 0.2355], ["O", 0.4875, 0.0269, 0.2782], ["O", 0.0187, 0.758, 0.7817], ["O", 0.0213, 0.141, 0.0134], ["O", 0.283, 0.5695, 0.1125], ["O", 0.0836, 0.9457, 0.2952], ["O", 0.8637, 0.9941, 0.1511], ["Ta", 0.1611, 0.5168, 0.5034], ["O", 0.534, 0.3501, 0.8324], ["O", 0.7053, 0.1828, 0.2385], ["O", 0.5178, 0.1683, 0.4662], ["Ta", 0.8245, 0.0748, 0.3163], ["Hf", 0.9271, 0.2674, 0.9004], ["O", 0.0486, 0.6448, 0.2016], ["O", 0.4524, 0.833, 0.3758], ["Ta", 0.8849, 0.1112, 0.6058], ["Hf", 0.1621, 0.7166, 0.0565], ["O", 0.749, 0.3418, 0.8734], ["Ta", 0.4045, 0.6763, 0.8111], ["O", 0.201, 0.4205, 0.3646], ["O", 0.5253, 0.7896, 0.795], ["Ta", 0.4774, 0.3768, 0.3852], ["O", 0.8056, 0.9732, 0.6461], ["O", 0.9899, 0.6376, 0.9877], ["Ta", 0.9383, 0.5181, 0.1408], ["O", 0.5453, 0.2012, 0.0151], ["O", 0.6356, 0.1889, 0.6949], ["O", 0.5276, 0.4746, 0.1272], ["O", 0.6593, 0.7014, 0.3174], ["O", 0.0708, 0.6381, 0.5888], ["Ta", 0.3923, 0.4786, 0.0244], ["Hf", 0.6339, 0.625, 0.0914], ["O", 0.7005, 0.4221, 0.643], ["Ta", 0.6552, 0.27, 0.5491], ["O", 0.6043, 0.9981, 0.1031], ["Hf", 0.7479, 0.9592, 0.0026], ["O", 0.7246, 0.9383, 0.3349], ["Ta", 0.0912, 0.307, 0.2913], ["Hf", 0.3921, 0.3907, 0.7203], ["O", 0.2341, 0.7828, 0.2102], ["Hf", 0.6559, 0.8907, 0.7102], ["Hf", 0.0865, 0.7674, 0.3375], ["Ta", 0.8861, 0.4485, 0.6221], ["O", 0.8265, 0.5899, 0.7327], ["O", 0.1502, 0.3212, 0.1426], ["O", 0.8943, 0.1511, 0.7668], ["O", 0.2705, 0.4686, 0.6118], ["Hf", 0.2063, 0.2041, 0.0092], ["O", 0.3034, 0.0176, 0.5001], ["O", 0.294, 0.717, 0.6816], ["Ta", 0.6456, 0.2001, 0.8744], ["O", 0.746, 0.1383, 0.468], ["O", 0.4339, 0.5332, 0.3587], ["O", 0.9699, 0.1667, 0.2577], ["O", 0.9138, 0.7668, 0.3834], ["Hf", 0.3703, 0.6926, 0.2928], ["O", 0.0251, 0.4146, 0.5226], ["O", 0.7058, 0.7654, 0.5846], ["O", 0.8421, 0.2851, 0.5717], ["O", 0.447, 0.2705, 0.2517], ["O", 0.8247, 0.5555, 0.4873], ["O", 0.1176, 0.2389, 0.8417], ["O", 0.2871, 0.7326, 0.9266], ["O", 0.953, 0.3971, 0.7641], ["O", 0.2188, 0.656, 0.4048], ["O", 0.0674, 0.1143, 0.6139], ["O", 0.7018, 0.7993, 0.0924], ["O", 0.7418, 0.5987, 0.9377], ["O", 0.2058, 0.0792, 0.1372]]}, "structure_after_r2scan": {"lattice_angstrom": [[10.878, -0.048, -0.193], [-0.048, 11.296, -0.201], [-0.193, -0.201, 11.12]], "sites_fractional": [["O", 0.3267, 0.5113, 0.8558], ["Hf", 0.122, 0.0336, 0.467], ["Ta", 0.2021, 0.1204, 0.7618], ["O", 0.0692, 0.8736, 0.0305], ["O", 0.932, 0.0389, 0.4418], ["O", 0.8022, 0.833, 0.8654], ["O", 0.486, 0.7228, 0.1488], ["Hf", 0.6558, 0.4925, 0.8136], ["O", 0.0246, 0.4684, 0.2824], ["O", 0.1883, 0.9482, 0.7208], ["Ta", 0.4617, 0.9999, 0.4495], ["O", 0.6162, 0.3605, 0.4009], ["O", 0.801, 0.5393, 0.166], ["O", 0.5431, 0.9541, 0.5892], ["O", 0.3111, 0.2237, 0.6976], ["Ta", 0.145, 0.7901, 0.6666], ["O", 0.6462, 0.019, 0.8457], ["O", 0.5267, 0.5963, 0.9414], ["Ta", 0.8889, 0.6868, 0.8592], ["O", 0.3274, 0.3352, 0.0125], ["O", 0.4628, 0.3606, 0.5576], ["Ta", 0.7697, 0.6918, 0.4319], ["O", 0.2848, 0.0932, 0.9048], ["O", 0.1131, 0.8513, 0.5093], ["Ta", 0.0589, 0.0062, 0.1293], ["O", 0.7809, 0.1495, 0.9765], ["O", 0.1622, 0.1865, 0.4073], ["O", 0.5021, 0.5511, 0.7157], ["Ta", 0.535, 0.1528, 0.1709], ["O", 0.982, 0.3922, 0.0311], ["Hf", 0.585, 0.8665, 0.2187], ["O", 0.4767, 0.0232, 0.2676], ["O", 0.0301, 0.7587, 0.7852], ["O", 0.0189, 0.1358, 0.0265], ["O", 0.2843, 0.5759, 0.115], ["O", 0.0838, 0.9492, 0.2951], ["O", 0.8699, 0.0053, 0.1584], ["Ta", 0.1609, 0.5196, 0.5], ["O", 0.5268, 0.3578, 0.8425], ["O", 0.6869, 0.1808, 0.241], ["O", 0.5035, 0.1615, 0.4664], ["Ta", 0.8137, 0.0784, 0.3155], ["Hf", 0.9225, 0.2646, 0.9089], ["O", 0.0414, 0.6744, 0.1855], ["O", 0.462, 0.8296, 0.3669], ["Ta", 0.874, 0.1093, 0.6053], ["Hf", 0.1723, 0.7218, 0.0491], ["O", 0.7473, 0.3444, 0.8864], ["Ta", 0.4152, 0.6767, 0.8109], ["O", 0.251, 0.4004, 0.3942], ["O", 0.5404, 0.7856, 0.7935], ["Ta", 0.4378, 0.3799, 0.3843], ["O", 0.8173, 0.9646, 0.6478], ["O", 0.009, 0.6257, 0.9762], ["Ta", 0.962, 0.5241, 0.1347], ["O", 0.5349, 0.1963, 0.0066], ["O", 0.6174, 0.1984, 0.6963], ["O", 0.537, 0.4774, 0.1212], ["O", 0.6653, 0.6931, 0.2929], ["O", 0.072, 0.6399, 0.5831], ["Ta", 0.3946, 0.4852, 0.021], ["Hf", 0.6491, 0.6255, 0.1005], ["O", 0.6997, 0.4183, 0.6486], ["Ta", 0.6405, 0.2693, 0.5407], ["O", 0.5957, 0.9969, 0.0907], ["Hf", 0.7447, 0.9626, 0.9971], ["O", 0.7168, 0.939, 0.328], ["Ta", 0.0807, 0.306, 0.3226], ["Hf", 0.3858, 0.3918, 0.7196], ["O", 0.2391, 0.7899, 0.2099], ["Hf", 0.6618, 0.8851, 0.702], ["Hf", 0.09, 0.7712, 0.3355], ["Ta", 0.8817, 0.442, 0.6179], ["O", 0.8305, 0.5926, 0.728], ["O", 0.156, 0.2902, 0.1821], ["O", 0.8688, 0.1658, 0.7632], ["O", 0.2597, 0.4845, 0.626], ["Hf", 0.2013, 0.207, 0.0244], ["O", 0.3028, 0.001, 0.4915], ["O", 0.3006, 0.7236, 0.6815], ["Ta", 0.6403, 0.2017, 0.8709], ["O", 0.7302, 0.125, 0.4758], ["O", 0.445, 0.5375, 0.3524], ["O", 0.9374, 0.2116, 0.2914], ["O", 0.9151, 0.7569, 0.3834], ["Hf", 0.375, 0.6879, 0.2838], ["O", 0.0285, 0.4063, 0.5068], ["O", 0.7046, 0.7621, 0.5689], ["O", 0.8345, 0.2838, 0.5587], ["O", 0.4339, 0.2701, 0.2456], ["O", 0.8196, 0.546, 0.481], ["O", 0.108, 0.2318, 0.8533], ["O", 0.3019, 0.7376, 0.9281], ["O", 0.9488, 0.3939, 0.7601], ["O", 0.2174, 0.6482, 0.3924], ["O", 0.0573, 0.111, 0.6252], ["O", 0.7048, 0.804, 0.086], ["O", 0.7575, 0.5999, 0.9421], ["O", 0.2184, 0.0672, 0.1329]]}, "run_times": ["r²SCAN and HSE06 on the channel's crystal in our DFT code (8 atoms): 55 s on 16 vCPUs (Intel Xeon).", "melt, quench and vibrations of the glass with PET-MAD, 6 runs (99 atoms): 2,014 to 2,420 s each on 4 vCPUs (AMD EPYC).", "r²SCAN relaxation of the glass in our DFT code, 6 runs (99 atoms): 110 to 450 s each on 16 vCPUs (AMD EPYC, Intel Xeon).", "levels of the glass in our DFT code, once with HSE06 and twice with dielectric-dependent PBE0, 6 runs (99 atoms): 310 to 580 s each on 16 vCPUs (AMD EPYC, Intel Xeon).", "melt and quench of the insulator on the channel with PET-MAD, 10 runs (236 atoms): 723 to 1,510 s each on 16 vCPUs (AMD EPYC).", "r²SCAN relaxation of the stack in our DFT code, 10 runs (236 atoms): 329 to 1,243 s each on 16 vCPUs (Intel Xeon)."]}